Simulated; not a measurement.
{"formula": "ScOsGe", "space_group": "P-62m", "property": "electric field gradients and quadrupole couplings", "method": {"name": "r²SCAN", "program": "dft", "known_error": "These runs use's own PAW data, which differ from the ground state's."}, "notes": ["The gradients are for atoms at rest. Vzz is the tensor's principal value of largest size. A coupling is the size of eQVzz/h, for the isotope's tabulated quadrupole moment Q (Stone, IAEA, INDC(NDS)-0833, 2021). A site's number counts its element's sites in the structure's order.", "Spin–orbit coupling is left out, which can move the gradients at and beside Os. In our tests it moved some heavy elements' by next to nothing, and Bi's in Bi₂Se₃ by over half.", "We haven't compared a gradient at Os with measurement, so the known error doesn't cover it."], "caution": "Some of these results are doubtful; see the notes after them.", "structure": {"cell": {"a": 6.966, "c": 3.44}, "sites": [["Sc", "3f", 0.4011, 0, 0], ["Os", "3g", 0.7449, 0, 0.5], ["Ge", "1a", 0, 0, 0], ["Ge", "2d", "1/3", "2/3", 0.5]], "relaxed_in": "r²SCAN", "starting_structure": "a calculated one from the Materials Project"}, "values": {"sites": {"Sc": {"Vzz_1e21_V_per_m2": -1.72, "asymmetry": 0.74, "isotope": "45Sc", "quadrupole_coupling_size_MHz": 9.13, "highest_NQR_line_MHz": 1.84}, "Os": {"Vzz_1e21_V_per_m2": 23.4, "asymmetry": 0.33, "Vzz_axis": "along c", "isotope": "189Os", "quadrupole_coupling_size_MHz": 486, "highest_NQR_line_MHz": 247}, "Ge1": {"Vzz_1e21_V_per_m2": -1.04, "asymmetry": 0.0, "isotope": "73Ge", "quadrupole_coupling_size_MHz": 4.94, "highest_NQR_line_MHz": 0.823}, "Ge2": {"Vzz_1e21_V_per_m2": 3.46, "asymmetry": 0.0, "isotope": "73Ge", "quadrupole_coupling_size_MHz": 16.4, "highest_NQR_line_MHz": 2.73}}}, "ground_state": {"method": "r²SCAN", "program": "dft", "energy_above_hull_meV_per_atom": 0, "magnetic_order": "none"}, "notes_on_the_results": {"notes": ["By Löwdin's projections in the DFT code, Os's d orbitals hold 7.19 electrons, and dxy + dx²−y² − (dxz + dyz)/2 − dz² is +0.04, with z along the axis of Vzz. These counts move charge from anions to cations, so they compare only between sites with like neighbours, and to about 0.03 electron. A positive imbalance makes Vzz more positive, but uneven p orbitals, which aren't counted, often outweigh it.", "At Sc, Ge1 and Ge2, a coarser mesh of k-points may change the gradient by up to a quarter, or by 0.04 × 10²¹ V/m² where it is small."]}, "run_times": {"this_property": ["r²SCAN single point with electric field gradients (9 atoms, 3,456 k-points): 5.7 min on 4 vCPUs (Intel Xeon).", "r²SCAN single point with electric field gradients on a coarser k-mesh as a check (9 atoms, 1,539 k-points): 1.8 min on 4 vCPUs (Intel Xeon).", "r²SCAN single point (9 atoms, 686 k-points): 25 s on 4 vCPUs (AMD EPYC).", "Together these used 31 vCPU-minutes."]}}